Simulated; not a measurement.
{"formula": "CuC10N4H4S4Cl2", "space_group": "P-1", "property": "Bader charges", "method": {"name": "r²SCAN+rVV10, with Bader's analysis of the density", "program": "our DFT code", "known_error": "In our tests on over 100 crystals, our DFT code's and VASP's mean charges of an element differed by 0.01 e in the median, and by about 0.3 e at most, in perchlorates, where our DFT code's match a calculation with all the electrons."}, "notes": ["Sites are numbered by element in the order of the structure's list, and are given only where an element's atoms differ by 0.05 e or more.", "A Bader charge is not an oxidation state: in a salt it's usually smaller, and in an alloy it also counts how the atoms share the space.", "Our own script averages the atoms' charges, and gives any maximum of the density on a bond between two like atoms of a non-metal or metalloid to those atoms.", "The remaining notes are on the crystal's structure and ground state.", "r²SCAN binds monovalent Cu in halides too weakly against divalent Cu and the metal, by 0.3 to 0.5 eV for each Cu atom in our tests against measurement. So it makes the real CuCl, CuBr and CuI unstable, and halides with less Cu too stable.", "Without a U, the gap in r²SCAN+rVV10 of a compound with moments on an open d shell can be several times too narrow.", "r²SCAN+rVV10 can choose the wrong magnetic order, or give one to a crystal that really has none."], "structure": {"cell": {"a": 3.807, "b": 7.917, "c": 11.31, "alpha": 99.29, "beta": 97.78, "gamma": 91.88}, "sites": [["Cu", "1a", 0, 0, 0], ["C", "2i", 0.0601, 0.6605, 0.8576], ["C", "2i", 0.0787, 0.5326, 0.7607], ["C", "2i", 0.1336, 0.1565, 0.2717], ["C", "2i", 0.134, 0.2943, 0.3696], ["C", "2i", 0.4076, 0.0471, 0.4629], ["N", "2i", 0.0192, 0.4448, 0.3539], ["N", "2i", 0.0389, 0.1811, 0.1582], ["H", "2i", 0.1278, 0.6405, 0.9499], ["H", "2i", 0.1708, 0.4082, 0.7751], ["S", "2i", 0.2534, 0.9613, 0.3112], ["S", "2i", 0.2956, 0.2557, 0.5138], ["Cl", "2i", 0.3448, 0.1716, 0.9205]], "relaxed_in": "r²SCAN+rVV10", "starting_structure": "a measured one from the Crystallography Open Database"}, "values": {"mean_charges_e": {"Cu": 1.05, "C": 0.34, "N": -1.27, "H": 0.12, "S": 0.35, "Cl": -0.62}, "charges_of_unlike_sites_e": {"C1": 0.49, "C2": 0.54, "C3": 0.45, "C4": 0.53, "C5": -0.31}, "mean_basin_volumes_Å3": {"Cu": 11.0, "C": 9.3, "N": 13.7, "H": 6.2, "S": 21.9, "Cl": 28.6}}, "ground_state": {"method": "r²SCAN+rVV10", "program": "our DFT code", "energy_above_hull_meV_per_atom": 293, "magnetic_order": "antiferromagnetic"}, "run_times": {"this_property": ["Our DFT code, r²SCAN+rVV10 single point with Bader charges (50 atoms, 72 k-points, spin-polarised): 77 s on 16 vCPUs (AMD EPYC)."]}}